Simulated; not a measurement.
{"title": "A matched pair for the selective deposition of Si₃N₄: SiH₃(NSi₂H₆), with BuSH as the inhibitor, on W(110) and on Si₃N₄", "precursor": "SiH₃(NSi₂H₆) [trisilylamine]", "inhibitor": "BuSH [butanethiol]", "co-reactant": "NH₃ [ammonia]", "series": ["Selective deposition: each precursor, after BuSH [butanethiol], on two surfaces. The first is bare W(110), and the second is amorphous Si₃N₄ with 4.3 NH₂ and 4.3 NH per nm²"], "method": "Plane-wave PAW DFT, on periodic slabs. Learned potentials quenched any glass and proposed the poses and paths, and r²SCAN+rVV10 refined the lowest, so it gives the structures, bond lengths and charges. The other functionals' energies are single points on those structures, with hybrids only where the slab has a gap. A lower pose or path may exist, and only a few sorts of first reaction were searched. On a layer those were up to three sorts at what is left of the surface, and one attack on the inhibitor.", "known_errors": "Such calculations failed our test of whether they predict a measured selectivity. A kinetic rule, which we fixed beforehand, turned their energies into a call of growth on one surface, on the other, or with no selectivity. It was right for 22 of 50 published cases (44%), where always saying “no selectivity” is right for 25. Of the 25 selective cases it got 6 and had 3 backwards, and it called 9 of the other 25 selective. Where all the functionals agreed it was right for 19 of 38. On 24 further cases it got 11, as does that same guess. This tests the slabs, the energies and that rule together, and says nothing of any one energy's accuracy. The simpler comparisons of rates that are given here weren't tested themselves, and neither they nor the methods' agreement should be read as a forecast of whether or where a film grows. Each surface is one small, ideal patch, which is taken to stay as it is. A rate is that of the most reactive site that was found, however scarce, so a face with few such sites can seem as reactive as one with many. Steps, grain boundaries, dirt, later reactions, the precursor's decomposition in the gas and the growth of nuclei are left out, so a ratio of first steps' rates isn't a film's selectivity. This method's transition states missed our check against measurements: r²SCAN+rVV10 put 18 of 19, mostly of small molecules on silicon and metals, lower against the gas than experiments do, and was off by 0.38 eV on average (76% of their mean size, or 3.7 decades in a rate at 250 °C), and rev-vdW-DF2 by 0.30 eV (59%). A second check judged r²SCAN+rVV10's mean errors by pass marks that we fixed beforehand. Its measurements are mostly of small molecules, and its desorptions mostly of weakly bound ones, near 200 K. The 55 free-energy barriers to desorption from metals were 22% off, mostly too high, which passes, but is no better than guessing one value for all (rev-vdW-DF2 was 30% off, mostly too low, and misses). Without Au and Ag r²SCAN+rVV10's error is 32%, which would miss. The 31 on bare oxides and graphite were 18% off, which passes (rev-vdW-DF2 was 29% off, and misses). The 20 prefactors of desorption were 1.5 decades off, mostly too high, which only just passes, but is no better than guessing one value for all. The 16 free-energy barriers to a first reaction on metals were 26% off, mostly too low, which misses (rev-vdW-DF2 was 26% off, mostly too low, and misses). The 14 free-energy barriers to a layer's decomposition on metals were 51% off, mostly too high, which misses, and is no better than guessing one value for all (rev-vdW-DF2 was 50% off, and misses). The worst was four times too high, in a perfect layer that left its fragments no free site, and 3 more layers gave no value. The 10 chances that a precursor reacts at a collision were 4.2 decades off, too high in 8, which misses, and is no better than guessing one value for all (rev-vdW-DF2 was 4.0 decades off, too high in 8, and misses). About half of those references are our estimates from the dose that saturates a face, whereas the calculation is for its best site. The 12 chances that H₂ or CH₄ reacts at a collision with a metal were 1.6 decades off, too high in 12, which passes (rev-vdW-DF2 was 1.0 decades off, too high in 10, and passes). The 43 full layers' densities were 27% off, which misses. On metals the outcome was right for 42 of 43 molecules that react on heating, and 18 of 27 that leave whole, which misses. Another 5 of its slowest cases hadn't ended. No rate was checked for a precursor of Mo, Ru or Hf, on a native oxide, or for any precursor on a layer. The Si₃N₄ slab isn't in its lowest form. The values here count from the slab as it was prepared, unless they say otherwise.", "definitions": "Energies are electronic ones, in eV, with no zero-point term. A binding energy, a top and a reaction energy count from the surface and the molecule apart, and are negative where they lie lower. A reaction's top is its highest saddle, or what stands in for one, and its products may lie higher still. Its barrier is that top above the whole molecule's bound state, as it's given. No barrier was searched between that state and the gas or a path's start, so the desorption barrier is taken as the binding's size. A reaction's values are those of the site where its path was followed, and its product may lie lower at another. A table of the fastest reaction's rates takes each method's own fastest at each temperature. But on a layer each reaction's way in from the gas was followed too, and gives the top where it's the harder step. A layer's loss counts from the intact layer, with any co-reactant apart. It's that of one of the better-held molecules, so a weaker one may go sooner, and the last ones later. A method that has no value for it is given r²SCAN+rVV10's in the fates. Those and the uptakes are a freshly dosed layer's, before any co-reactant. A star marks what is bound to the surface, and ·H a molecule or ligand that has taken up a hydrogen.", "rates": {"about": "Rates are by transition-state theory, from each named method's energies on r²SCAN+rVV10's structures, with a value for each temperature. The spread is the range of the methods' logarithms. rev-vdW-DF2 and optB88-vdW are close kin, so their agreement shows little. Gases are ideal, with their translation, rigid rotation, symmetry number and spin. Calculated vibrations are r²SCAN+rVV10's harmonic ones, of the whole molecule and of the surface's light atoms that it engages. A small imaginary one counts as real, and any under 50 cm⁻¹ is raised to that. Vibrations from the clean face are r²SCAN+rVV10's harmonic ones for the same sort of state without the inhibitor, so they leave out any entropy that crowding takes. Estimated vibrations come from a rule of ours, which turns a gas's rigid motions into soft vibrations and is fitted to calculated ones, so their prefactors are only typical ones. On 919 calculated states, most of them outside that fit, it misses the free energy's thermal part by 12% on average (about 13-fold in a rate at 280 °C), and by far more with bulky ligands, so it's shifted to match a like calculated state where there is one. Every site is taken to cover 0.2 nm², to match the calculated one, to ignore its neighbours and to trap each molecule that strikes it while it's empty. Desorption follows from that by detailed balance. “At once” marks a constant over kT/h, about 10¹³ s⁻¹, where this theory fails and no spread is given. A reaction's rate is how fast an unreacted site is converted for good, if that were its only reaction. A product can fall back until its by-product leaves, or until a further step uses it up, which is assumed to take a second. Only the time that a site spends unreacted is counted, so a rate can exceed that step's. A reaction with no barrier, whose product lies below the bound molecule, is taken straight from the gas, with no wait as that molecule, so its rate is an upper limit. A layer's group that leaves as a molecule counts as lost only once it's in the gas. An H atom that splits off an arriving molecule on a metal is assumed not to return. The rate includes the wait for a molecule, so it can't exceed the collisions, and methods that all reach that limit may still differ on the barrier. Tunnelling, other conformers and a weakly bound molecule's free gliding are left out, so the spread isn't the whole error. These are single steps on an ideal face, and not rates of growth.", "celsius": [150, 250, 350], "pressures_Pa": {"precursor": 10, "inhibitor": 100, "co-reactant": 100}}, "surfaces": {"W(110)": {"is": "bare W(110)", "work_function_eV": {"r²SCAN+rVV10": 4.99}}, "Si₃N₄": {"is": "amorphous Si₃N₄ with 4.3 NH₂ and 4.3 NH per nm²", "note": "This is one patch of 1.2 nm² of one glass, whose sites differ from each other and from other patches'. Its top has tetrahedra that share an edge, which may be unusually reactive.", "slab's_band_edges_from_the_vacuum_eV": {"r²SCAN+rVV10": {"highest_filled": -4.53, "lowest_empty": -0.76}, "HSE06-D3(BJ)": {"highest_filled": -5.15, "lowest_empty": -0.75}}}}, "precursor_on_the_clean_surfaces": {"W(110)": {"cell": "1.13 nm², 64 atoms before the gas, 3×3 k-points and 510 eV", "whole_molecule": {"held_by": "7 bonds between its Si and the face's W, 6 bonds between its H and the face's W and 1 bond between its N and the face's W", "shortest_distances_Å": {"its Si to the face's W": 2.52, "its H to the face's W": 1.82, "its N to the face's W": 2.26}, "its_most_stretched_bond": "Si–H, by 19%", "bader_charge_of_the_bound_molecule_e": -1.58, "binding_energy_eV": {"r²SCAN+rVV10": -6.92, "rev-vdW-DF2": -5.99, "optB88-vdW": -5.37, "spread": "1.55 eV (22%)"}, "vibrations": "calculated", "desorption": {"log10_prefactor_per_second_at_250_C": 21.5, "log10_rate_constant_per_second": {"r²SCAN+rVV10": [-62.4, -46.3, -35.5], "rev-vdW-DF2": [-51.3, -37.3, -27.9], "optB88-vdW": [-43.9, -31.4, -22.9], "spread": [18.5, 14.9, 12.6]}}}, "fastest_reaction_by_r²SCAN+rVV10_at_250_C": {"equation": "SiH₃(NSi₂H₆) → SiH₂(NSi₂H₆)* + H*", "doubts": ["Some of these results are doubtful; see the notes after them."], "sort": "scission of its Si–H bond", "lengths_at_its_top_Å": {"Si–H, parting": 1.9}, "bader_charge_of_the_gas's_atoms_at_its_end_e": -1.86, "reaction_energy_eV": {"r²SCAN+rVV10": -7.32, "rev-vdW-DF2": -6.37, "optB88-vdW": -5.75, "spread": "1.57 eV (21%)"}, "vibrations": "calculated", "notes_on_the_results": {"doubts": ["By r²SCAN+rVV10 at 250 °C its H could return within a second, so its rate holds only if that H is carried off."]}}, "other_reactions": [{"equation": "SiH₃(NSi₂H₆) → SiH₃* + NSi₂H₆*", "r²SCAN+rVV10": {"reaction_energy_eV": -6.46}, "notes_on_the_results": {"doubts": ["At 250 °C its product mostly falls back."]}}, {"equation": "SiH₃(NSi₂H₆) → Si₃NH₇* + H* + H*, in which further bonds part too", "r²SCAN+rVV10": {"reaction_energy_eV": -5.54}, "notes_on_the_results": {"doubts": ["No barrier was found.", "Bonds other than its own changed too, and the energies include that."]}}]}, "Si₃N₄": {"cell": "1.16 nm², 105 atoms before the gas, 1×1 k-points and 510 eV", "whole_molecule": {"held_by": "no bond or hydrogen bond, going by distances", "shortest_distances_Å": {"its Si to the face's N": 2.56}, "its_most_stretched_bond": "Si–N, by 3%", "bader_charge_of_the_bound_molecule_e": -0.05, "binding_energy_eV": {"r²SCAN+rVV10": -0.69, "rev-vdW-DF2": -0.64, "optB88-vdW": -0.81, "HSE06-D3(BJ)": -0.91, "ωB97M-V": -0.79, "spread": "0.27 eV (39%)"}, "vibrations": "calculated", "desorption": {"log10_prefactor_per_second_at_250_C": 17.5, "log10_rate_constant_per_second": {"r²SCAN+rVV10": [10.5, 11.9, 12.8], "rev-vdW-DF2": [11.2, 12.4, "at once"], "optB88-vdW": [9.1, 10.7, 11.8], "HSE06-D3(BJ)": [7.9, 9.8, 11.0], "ωB97M-V": [9.4, 11.0, 12.0], "spread": [3.3, 2.6, null]}}}, "fastest_reaction_by_r²SCAN+rVV10_at_250_C": {"equation": "N–H* + SiH₃(NSi₂H₆) → N–SiH₂(NSi₂H₆)* + H₂", "doubts": ["Some of these results are doubtful; see the notes after them."], "sort": "exchange of its H with the face's N–H", "lengths_at_its_top_Å": {"N–H, parting": 1.02, "Si–H, parting": 1.5, "H–H, forming": 2.61, "Si–N, forming": 1.99}, "reaction_energy_with_the_by_product_in_the_gas_eV": {"r²SCAN+rVV10": -0.98, "rev-vdW-DF2": -0.9, "optB88-vdW": -1.07, "HSE06-D3(BJ)": -1.08, "ωB97M-V": -1.04, "spread": "0.18 eV (18%)"}, "desorption_barrier_of_the_by_product_eV": {"r²SCAN+rVV10": 0.08, "rev-vdW-DF2": 0.09, "optB88-vdW": 0.11, "HSE06-D3(BJ)": 0.11, "ωB97M-V": 0.1, "spread": "0.03 eV"}, "vibrations": "calculated and estimated", "log10_prefactor_per_second_at_250_C": 12.1, "notes_on_the_results": {"doubts": ["Another proposed path, which might be lower, came to nothing in DFT.", "Its top has no imaginary vibration among the atoms that were moved, so it's very flat, or needs more of the face to move."]}}, "other_reactions": [{"equation": "N–H* + SiH₃(NSi₂H₆) → N–SiH₃* + disilazane", "r²SCAN+rVV10": {"reaction_energy_with_the_by_product_in_the_gas_eV": -0.24}}]}}, "inhibitor_on_the_clean_surfaces": {"W(110)": {"cell": "1.13 nm², 64 atoms before the gas, 3×3 k-points and 510 eV", "whole_molecule": {"held_by": "2 bonds between its S and the face's W", "shortest_distances_Å": {"its S to the face's W": 2.42}, "bader_charge_of_the_bound_molecule_e": -0.22, "binding_energy_eV": {"r²SCAN+rVV10": -2.16, "rev-vdW-DF2": -1.87, "optB88-vdW": -1.83, "spread": "0.33 eV (15%)"}, "vibrations": "calculated", "desorption": {"log10_prefactor_per_second_at_250_C": 18.3, "log10_rate_constant_per_second": {"r²SCAN+rVV10": [-6.5, -1.8, 1.4], "rev-vdW-DF2": [-3.0, 1.1, 3.8], "optB88-vdW": [-2.5, 1.5, 4.2], "spread": [4.0, 3.3, 2.8]}}}, "fastest_reaction_by_r²SCAN+rVV10_at_250_C": {"equation": "BuSH → SBu* + H*, by S–H scission", "doubts": ["Some of these results are doubtful; see the notes after them."], "sort": "scission of its S–H bond", "bader_charge_of_the_gas's_atoms_at_its_end_e": -1.09, "vibrations": "calculated", "notes_on_the_results": {"doubts": ["No barrier was found on the path to its product, so its rate is an upper limit."]}}, "other_reactions": [{"equation": "BuSH → C₄H₉* + S* + H*, in which further bonds part too", "doubts": ["Some of these results are doubtful; see the notes after them."], "notes_on_the_results": {"doubts": ["Bonds other than its own changed too, and the energies include that.", "A path with a saddle 0.62 eV lower was passed over, for its poorer product or its other stages.", "Its reaction energy is that of a lower form of the product, to which no way was calculated."]}}]}, "Si₃N₄": {"cell": "1.16 nm², 105 atoms before the gas, 1×1 k-points and 510 eV", "whole_molecule": {"held_by": "1 hydrogen bond between its H and the face's N and 1 hydrogen bond between its S and the face's H", "shortest_distances_Å": {"its H to the face's N": 2.03, "its S to the face's H": 2.5}, "bader_charge_of_the_bound_molecule_e": -0.04, "binding_energy_eV": {"r²SCAN+rVV10": -0.77, "rev-vdW-DF2": -0.71, "optB88-vdW": -0.87, "HSE06-D3(BJ)": -0.88, "ωB97M-V": -0.77, "spread": "0.17 eV (22%)"}, "vibrations": "calculated", "desorption": {"log10_prefactor_per_second_at_250_C": 17.4, "log10_rate_constant_per_second": {"r²SCAN+rVV10": [9.4, 10.9, 11.9], "rev-vdW-DF2": [10.1, 11.5, 12.4], "optB88-vdW": [8.2, 9.9, 11.1], "HSE06-D3(BJ)": [8.0, 9.8, 11.0], "ωB97M-V": [9.4, 10.9, 11.9], "spread": [2.1, 1.7, 1.4]}}}, "fastest_reaction_by_r²SCAN+rVV10_at_250_C": {"equation": "NH₂* + BuSH → SBu* + NH₃", "sort": "condensation of its S–H with the face's N–H group", "lengths_at_its_top_Å": {"S–H, parting": 2.42, "H–N, forming": 1.02, "Si–S, forming": 2.84}, "reaction_energy_with_the_by_product_in_the_gas_eV": {"r²SCAN+rVV10": -0.19, "rev-vdW-DF2": -0.22, "optB88-vdW": -0.29, "HSE06-D3(BJ)": -0.34, "ωB97M-V": -0.2, "spread": "0.15 eV (79%)"}, "the_same_with_the_product_settled_to_a_lower_form_which_the_rates_do_not_use_eV": {"r²SCAN+rVV10": -0.32, "rev-vdW-DF2": -0.33, "optB88-vdW": -0.42, "HSE06-D3(BJ)": -0.46, "ωB97M-V": -0.36, "spread": "0.14 eV (44%)"}, "desorption_barrier_of_the_by_product_eV": {"r²SCAN+rVV10": 0.54, "rev-vdW-DF2": 0.51, "optB88-vdW": 0.57, "HSE06-D3(BJ)": 0.56, "ωB97M-V": 0.55, "spread": "0.06 eV (11%)"}, "vibrations": "calculated", "log10_prefactor_per_second_at_250_C": 11.6}, "other_reactions": [{"equation": "BuSH → SBu* + H*, by S–H scission, opening one of the face's Si–N bonds", "notes_on_the_results": {"doubts": ["At 250 °C its product mostly falls back."]}}]}}, "inhibitor_layers": {"W(110)": {"form": "a layer of C₄H₉S from BuSH, held by S–W bonds (BuSH → C₄H₉S* + ½ H₂)", "molecules_in_the_cell": 9, "molecules_per_nm2": 6.1, "height_Å": 8.1, "bonds_to_the_face": {"S–W": {"for_each_molecule": 2.9, "mean_Å": 2.48}}, "share_of_the_face_hidden_from_above": 0.99, "widest_opening_from_above_Å": 0.4, "widest_opening_with_one_missing_Å": 3.0, "energy_of_adding_the_first_eV": {"r²SCAN+rVV10": -2.84, "rev-vdW-DF2": -2.58, "optB88-vdW": -2.56, "spread": "0.28 eV (10%)"}, "loss_by_heat": {"equation": "C₄H₉S* → C₄H₉* + S*", "doubts": ["Some of these results are doubtful; see the notes after them."], "vibrations": "calculated and estimated", "notes_on_the_results": {"doubts": ["By r²SCAN+rVV10 at 250 °C its product mostly falls back, so its rate of crossing is an upper limit on its decomposing by this path.", "In C₄H₉S* → C₄H₉* + S* nothing was followed to the gas. Its products were reached by no joined path, and may still lie far above their lowest places. So the molecule may decompose nearly as fast as it crosses that top.", "Its reaction energy is that of a lower form of the product, to which no way was calculated.", "The layer is crowded, in that its weakest molecule gains 0.6 eV less than a lone one in r²SCAN+rVV10. Any one molecule's loss can relieve that, so a fast loss may only thin the layer."]}}, "loss_by_NH₃": {"equation": "C₄H₉S* + NH₃ → BuSH + NH₂*", "doubts": ["Some of these results are doubtful; see the notes after them."], "vibrations": "calculated", "notes_on_the_results": {"doubts": ["This is of NH₃'s binding. The face has rearranged under the bound molecule, in that 1 of its W–S bonds parted. The binding includes that, and no barrier to it was searched for.", "The layer is crowded, in that its weakest molecule gains 0.6 eV less than a lone one in r²SCAN+rVV10. Any one molecule's loss can relieve that, so a fast loss may only thin the layer."]}}}, "Si₃N₄": {"height_Å": 4.0, "bonds_to_the_face": {"S–Si": {"for_each_molecule": 1.0, "mean_Å": 2.16}}, "share_of_the_face_hidden_from_above": 0.75, "widest_opening_with_one_missing_Å": 5.9, "face's_protons_left_in_the_cell": {"N–H": 9}, "energy_of_adding_the_first_eV": {"r²SCAN+rVV10": -0.42, "rev-vdW-DF2": -0.42, "optB88-vdW": -0.54, "HSE06-D3(BJ)": -0.61, "ωB97M-V": -0.45, "spread": "0.19 eV (45%)"}, "notes_on_the_results": {"doubts": ["By r²SCAN+rVV10 this form wouldn't be taken up in 100 s at 100 Pa and then stay for a second, between 100 and 300 °C, so the layer may not form."]}}}, "precursor_on_a_full_layer": {"Si₃N₄": "It wasn't calculated, since this layer isn't shown to stay at any of these temperatures, by any of the methods."}, "precursor_on_a_layer_with_one_molecule_missing": {"W(110)": {"note": "These take the layer as given, though r²SCAN+rVV10 doesn't show it to stay at 150 or 250 or 350 °C.", "cell": "1.48 nm², with 196 atoms in the slab and its layer, 2×2 k-points and a cutoff of 510 eV", "whole_molecule": {"held_by": "no bond or hydrogen bond, going by distances", "shortest_distances_Å": {"its Si to an inhibitor's H": 2.8}, "height_of_its_Si_above_the_undisturbed_layer's_highest_heavy_atom_Å": 2.3, "bader_charge_of_the_bound_molecule_e": 0.01, "binding_energy_eV": {"r²SCAN+rVV10": -0.4, "rev-vdW-DF2": -0.39, "optB88-vdW": -0.58, "spread": "0.19 eV (47%)"}, "vibrations": "estimated", "desorption": {"log10_rate_constant_per_second": {"r²SCAN+rVV10": [12.6, "at once", "at once"], "rev-vdW-DF2": [12.8, "at once", "at once"], "optB88-vdW": [10.5, 11.6, 12.3], "spread": [2.3, null, null]}}}, "fastest_reaction_by_r²SCAN+rVV10_at_250_C": {"doubts": ["Some of these results are doubtful; see the notes after them."], "sort": "scission of its Si–H bond", "reaction_energy_eV": {"r²SCAN+rVV10": -2.14, "rev-vdW-DF2": -1.71, "optB88-vdW": -1.65, "spread": "0.49 eV (23%)"}, "vibrations": "from the clean face and estimated", "log10_prefactor_per_second_at_250_C": 12.1, "notes_on_the_results": {"doubts": ["A constrained structure stands in for its transition state, so its rate is rough.", "Its top is a structure with the whole precursor held where its way in between the inhibitors was hardest in the learned potential. That top, and so the barrier, are those of getting in between the inhibitors, and not of the change in bonds.", "The search met a form of the layer that lies 0.20 eV below the one that it was given, and its energies count from that.", "Other bonds changed too, or an inhibitor was pushed up, and the energies include that."]}}, "other_reactions": [{"doubts": ["Some of these results are doubtful; see the notes after them."], "r²SCAN+rVV10": {"reaction_energy_eV": -2.47}, "notes_on_the_results": {"doubts": ["Its top is a constrained structure, and no saddle.", "Its top is a structure with the whole precursor held where its way in between the inhibitors was hardest in the learned potential. That top, and so the barrier, are those of getting in between the inhibitors, and not of the change in bonds.", "The search met a form of the layer that lies 0.20 eV below the one that it was given, and its energies count from that.", "The search moved inhibitors by up to 1.7 Å across the face, and the energies include that. No barrier to those moves was calculated, so the layer may block more than this shows.", "Other bonds changed too, or an inhibitor was pushed up, and the energies include that."]}}, {"doubts": ["Some of these results are doubtful; see the notes after them."], "notes_on_the_results": {"doubts": ["Its top is a constrained structure, and no saddle.", "Its top is a structure with the whole precursor held where its way in between the inhibitors was hardest in the learned potential. That top, and so the barrier, are those of getting in between the inhibitors, and not of the change in bonds.", "The search met a form of the layer that lies 0.20 eV below the one that it was given, and its energies count from that.", "Other bonds changed too, or an inhibitor was pushed up, and the energies include that."]}}], "notes_on_the_results": {"doubts": ["The search met a form of the layer that lies 0.20 eV below the one that it was given, and its energies count from that."]}}, "Si₃N₄": "It wasn't calculated, since this layer isn't shown to stay at any of these temperatures, by any of the methods."}, "comparison": {"about": "These are calculated steps on ideal slabs, and no forecast of whether or where a film grows, even where the methods agree. A rule that we built on such steps called 22 of 50 published cases of selective deposition rightly (44%), where always saying “no selectivity” gets 25. What follows comes from the same states as the rates above. The precursor's uptake is how often an empty site gains it for at least a second. Where the bound molecule stays that long, every collision is assumed to count, less any that a calculated saddle before that state turns back. Otherwise it's the collisions times the chance of its likeliest reaction that leaves its central atom there. It has a range where a product can fall back or carry that atom off, or where the whole molecule, if it ignored its neighbours, would fill most sites but leaves within a second, as the further step that uses that state up takes a second or no time. Where r²SCAN+rVV10 has a by-product leave within that second, its calculated exit is the further step, and gives no range. By our own criterion the inhibitor stays where a lone molecule takes the layer's form within 100 s at 100 Pa, and then can't return to the gas within a second. A form that loses an H to a metal, or an acidic one to a bare metallic nitride's N or a metal's adsorbed O (whose hop to the metal is assumed), stays instead unless it's over 0.2 eV uphill in free energy, with that H adsorbed or gone as H₂ at 0.1 Pa, and always where we lack the H's energy. The layer is then taken to be complete, unless heat removes one of its molecules, or takes one over the top of a scission on a metal (other than a β hydrogen's), within a second, which may only thin it, and the precursor then has no rate. Nor has it where a form that wouldn't last crosses such a top, or loses one of two fragments other than H, sooner than it returns to the gas. Otherwise, where no form stays the surface is taken to be clean, though a few molecules may still break there, and where only another form does, whose layer wasn't calculated, the precursor has no rate. A layer is full by our own cut-off on what a further molecule gains, and a missing molecule's site is as it was before the inhibitor came. Further bonds, cross-links and reactions of a molecule's leftover ligands are left out, and only a few sorts of loss were searched. A form that has given off a by-product is assumed not to return, though on a hydroxylated oxide it might, by taking a neighbouring OH's proton.", "the_inhibitor's_fate": {"W(110)": {"r²SCAN+rVV10": ["thins or decomposes", "thins or decomposes", "thins or decomposes"], "rev-vdW-DF2": ["thins or decomposes", "thins or decomposes", "thins or decomposes"], "optB88-vdW": ["thins or decomposes", "thins or decomposes", "thins or decomposes"]}, "Si₃N₄": {"r²SCAN+rVV10": ["reacts too slowly to stay", "reacts too slowly to stay", "reacts too slowly to stay"], "rev-vdW-DF2": ["reacts too slowly to stay", "reacts too slowly to stay", "reacts too slowly to stay"], "optB88-vdW": ["reacts too slowly to stay", "reacts too slowly to stay", "reacts too slowly to stay"], "HSE06-D3(BJ)": ["reacts too slowly to stay", "reacts too slowly to stay", "reacts too slowly to stay"], "ωB97M-V": ["reacts too slowly to stay", "reacts too slowly to stay", "reacts too slowly to stay"]}}, "log10_of_the_precursor's_uptake_on_W(110)_over_that_on_Si₃N₄": {"without the inhibitor": {"r²SCAN+rVV10": [9.0, 8.3, 7.8], "rev-vdW-DF2": [9.9, 9.0, 8.4], "optB88-vdW": [8.4, 7.8, 7.4], "spread": [1.5, 1.2, 1.0]}}, "at_250_C": {"without the inhibitor": "By r²SCAN+rVV10, on W(110) the precursor binds by 6.9 eV and stays, and is assumed to be taken up at every collision, which is an upper limit, as any barrier on its way in is left out. On Si₃N₄ the precursor is taken up by reacting (N–H* + SiH₃(NSi₂H₆) → N–SiH₂(NSi₂H₆)* + H₂), at about 10^-4 s⁻¹. On Si₃N₄ that reaction may have an easier way than the one that is given, so the rate may be too low. Its calculated uptake is at least tenfold faster on W(110) by all 3 methods."}}, "run_times": {"about": "Measured hours of all the calculations that this pair draws on, most of which other records share. A card is a GPU.", "programs": ["dft", "dft", "PET-MAD-S 1.6.0", "simple-dftd3 1.7"], "r²SCAN+rVV10": {"core_hours": 1582.99}, "rev-vdW-DF2": {"core_hours": 246.88}, "optB88-vdW": {"core_hours": 239.14}, "HSE06-D3(BJ)": {"core_hours": 14.13, "card_hours": 0.07}, "ωB97M-V": {"core_hours": 26.0, "card_hours": 0.12}, "searches, and other runs": {"core_hours": 690.74, "card_hours": 0.28}}}